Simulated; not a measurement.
{"material": "amorphous Al₂Be₂O₅ on monolayer MoS₂", "family": "amorphous insulators on monolayer channels", "design": {"channel": "MoS2", "host": "Al", "guest": "Be", "share": 0.5, "nitrogen": 0}, "what": "one periodic stack of amorphous Al₂Be₂O₅ and monolayer MoS₂, with two interfaces", "formula": "Al32Be32Mo12H8O84S24", "method": "A stack is periodic, with one perfect trigonal prismatic sheet of 12 formula units between the two faces of a film of the insulator. The film was melted and quenched alone by the learned potential PET-MAD, with every mass set to 25 u, and four hydrogens on each face, which extra anions balance (two H₂O in an oxide). Restraints kept it within 21 Å, the anions apart, and each hydrogen on an anion near its face. That potential, with D3's dispersion, laid the sheet on the film and set the stack's height. Then r²SCAN+rVV10 relaxed its atoms for up to about eight steps at Γ, and r²SCAN at one other k-point lined up the sheet and the film's middle by the potentials at their atoms. The insulator's edges are medians over 6 cells of the glass alone, which PET-MAD quenched and r²SCAN relaxed. They are from PBE0 with 1/ε∞ of exact exchange, in one snapshot of PET-MAD's zero-point and 300 K vibrations. The sheet is cut from the 2H crystal, as r²SCAN+rVV10 relaxes that. Its edges are the free sheet's in HSE06, each moved as spin–orbit coupling moves r²SCAN's. The code is our DFT code, but for the crystal, the spin–orbit shifts and the glass's ε∞, which are VASP's.", "check_against_measurements": {"summary": "This method failed its check, against 20 barriers for holes by photoemission on MoS₂ and WS₂ of one or more layers. A change of insulator was 1.31 eV off (root mean square), where 0.5 was allowed and predicting no change gives 1.28. The values were 1.0 eV off, and the worst, one each of TiO₂ and ZnO, 2.5 eV. Three changes of channel on silica were 0.95 eV off, against 0.57. Six conduction edges by internal photoemission were from 0.4 eV too low to 1.4 eV too high. These figures are from before hydrogen was tethered to the anions in the melt. The channel's gap, which the barrier for electrons subtracts, is unchecked, as are the density, the permittivity and the bonds.", "properties": {}}, "caveats": ["The barriers rest on the dipoles of the film's faces, which the potential and the assumed amount of hydrogen set, and the standard errors leave that out. The potential feels no long-range field, and nothing keeps a film unpolarised. So a stack's barriers are for the film's middle, between faces whose own can differ by 2 eV. An insulator that is grown on a sheet may meet it quite differently, and its screening of the sheet's gap isn't included.", "A stack has a gap if r²SCAN gives it over 0.3 eV at its one k-point. The others are averaged in, and the mean is unsound if they are the majority.", "By our own rule, a cell is partly crystallised if its cations' strongest Bragg peak is over half a perfect crystal's. Glassy ones have 0.15 to 0.4 of it, and some lie between.", "The hybrid's gaps of these glasses can miss those of real films by about 2 eV either way. Silica's is 9.9 eV against a measured 8.9 (Afanas'ev and Stesmans, 2000).", "The quick quench leaves defects in some films, such as molecules of water, or silicon with under four anions."], "against_photoemission": "This very pair wasn't compared. In the check's Al₂O₃ on monolayer MoS₂, the insulator's conduction edge over the channel's valence edge is 0.31 eV above one group's measured value, and the barrier for holes is 0.61 eV below one group's measured value. In the check's Al₂O₃ on multilayer MoS₂, the barrier for holes is within 0.1 eV of the median of 2 series of measurements (whose values span 0.0 eV). In the check's Al₀.₅₇Hf₀.₄₃O₁.₇₂ on multilayer MoS₂, the barrier for holes is 0.18 eV below one group's measured value. In the check's Al₀.₇₁Hf₀.₂₉O₁.₆₅ on multilayer MoS₂, the barrier for holes is 0.25 eV below one group's measured value. This design may miss by another amount.", "this_stack": {"electron_barrier_ev": 2.807, "hole_barrier_ev": 2.77, "r2scan_gap_at_one_k_point_ev": 1.603}, "mean_of_all_stacks": {"electron_barrier_ev": 2.913, "hole_barrier_ev": 2.667, "percent_with_a_gap": 100.0}, "partly_crystallised": false, "strongest_bragg_peak_of_the_cations": 0.167, "closest_pair_across_without_hydrogen": {"atoms": "S–O", "angstrom": 2.93}, "hydrogens_on_no_anion": 0, "oxygens_with_two_or_more_hydrogens": 0, "quench_ps": 14.7, "structure_from_learned_potential": {"lattice_angstrom": [[11.0, 0.0, 0.0], [-5.5, 9.526, 0.0], [0.0, 0.0, 23.181]], "sites_fractional": [["Mo", 0.159, 0.6526, 0.0744], ["S", 0.8242, 0.3189, 0.0082], ["S", 0.8268, 0.3215, 0.1423], ["Mo", 0.3262, 0.9865, 0.0741], ["S", 0.9917, 0.6516, 0.0075], ["S", 0.9914, 0.6545, 0.1409], ["Mo", 0.1595, 0.1527, 0.0733], ["S", 0.8241, 0.8195, 0.0073], ["S", 0.8273, 0.8195, 0.1418], ["Mo", 0.3253, 0.4853, 0.0742], ["S", 0.9909, 0.1522, 0.0071], ["S", 0.9944, 0.1533, 0.1416], ["Mo", 0.4913, 0.8187, 0.0763], ["S", 0.1587, 0.4858, 0.007], ["S", 0.1593, 0.4849, 0.1412], ["Mo", 0.4923, 0.32, 0.0744], ["S", 0.1597, 0.9857, 0.0063], ["S", 0.1591, 0.9861, 0.1392], ["Mo", 0.6589, 0.6529, 0.075], ["S", 0.3266, 0.3203, 0.0068], ["S", 0.3248, 0.3185, 0.141], ["Mo", 0.8261, 0.9856, 0.0754], ["S", 0.4924, 0.6542, 0.0083], ["S", 0.4911, 0.651, 0.1424], ["Mo", 0.6583, 0.1532, 0.0759], ["S", 0.3276, 0.8198, 0.0084], ["S", 0.3245, 0.8209, 0.142], ["Mo", 0.8247, 0.4866, 0.0748], ["S", 0.4937, 0.1533, 0.0076], ["S", 0.4908, 0.1538, 0.1422], ["Mo", 0.9919, 0.8195, 0.0733], ["S", 0.6591, 0.4874, 0.0076], ["S", 0.6582, 0.4862, 0.1419], ["Mo", 0.9926, 0.3193, 0.0744], ["S", 0.6568, 0.9844, 0.0103], ["S", 0.6596, 0.9867, 0.1432], ["Be", 0.1303, 0.598, 0.4717], ["O", 0.1887, 0.0943, 0.5736], ["Al", 0.5869, 0.8103, 0.5208], ["O", 0.2751, 0.3678, 0.563], ["Be", 0.5748, 0.0277, 0.8601], ["Be", 0.5699, 0.4717, 0.7434], ["Al", 0.1499, 0.8449, 0.5206], ["O", 0.1992, 0.5028, 0.4726], ["O", 0.5927, 0.6262, 0.7389], ["Be", 0.2747, 0.842, 0.644], ["O", 0.1687, 0.5503, 0.3606], ["Al", 0.5959, 0.1428, 0.3819], ["O", 0.6325, 0.1818, 0.8356], ["O", 0.1388, 0.2501, 0.299], ["Be", 0.6586, 0.7811, 0.7294], ["Be", 0.4333, 0.0323, 0.7067], ["Al", 0.7812, 0.5764, 0.8137], ["O", 0.8547, 0.2505, 0.5331], ["Be", 0.3767, 0.3702, 0.4286], ["O", 0.8447, 0.654, 0.4305], ["O", 0.1468, 0.7125, 0.6874], ["O", 0.6478, 0.2886, 0.3332], ["Be", 0.8693, 0.3384, 0.4785], ["O", 0.7185, 0.0578, 0.8893], ["O", 0.5423, 0.0864, 0.5084], ["O", 0.4595, 0.4911, 0.4734], ["Be", 0.9857, 0.2035, 0.3092], ["O", 0.9028, 0.5346, 0.3306], ["O", 0.0944, 0.3934, 0.7204], ["O", 0.874, 0.5948, 0.7472], ["O", 0.2177, 0.1966, 0.4594], ["O", 0.3286, 0.2506, 0.6569], ["Al", 0.0131, 0.1106, 0.4604], ["O", 0.3849, 0.5426, 0.2876], ["O", 0.2795, 0.0023, 0.4903], ["O", 0.9571, 0.3674, 0.8766], ["O", 0.684, 0.8362, 0.6598], ["Al", 0.527, 0.3546, 0.3363], ["Be", 0.185, 0.5323, 0.7604], ["O", 0.2219, 0.0944, 0.7389], ["Be", 0.2944, 0.3706, 0.3086], ["O", 0.9611, 0.9481, 0.4256], ["Al", 0.8663, 0.8039, 0.4704], ["Be", 0.8802, 0.9107, 0.3648], ["O", 0.0093, 0.9631, 0.6406], ["Al", 0.0951, 0.6327, 0.3192], ["O", 0.0943, 0.5793, 0.7931], ["O", 0.8564, 0.1631, 0.7876], ["Al", 0.7114, 0.4637, 0.6026], ["Be", 0.5712, 0.8495, 0.3986], ["O", 0.8879, 0.5654, 0.8718], ["O", 0.9638, 0.5015, 0.4708], ["O", 0.4354, 0.2514, 0.5392], ["O", 0.4039, 0.3923, 0.7503], ["O", 0.2189, 0.0545, 0.3588], ["O", 0.2788, 0.9778, 0.8615], ["O", 0.989, 0.846, 0.5271], ["Be", 0.8154, 0.4864, 0.6977], ["O", 0.1624, 0.8121, 0.3358], ["O", 0.0525, 0.2545, 0.6172], ["Al", 0.3306, 0.5052, 0.5139], ["Al", 0.4124, 0.3478, 0.5964], ["O", 0.3069, 0.424, 0.3795], ["Be", 0.277, 0.9503, 0.3624], ["O", 0.6973, 0.7399, 0.5027], ["O", 0.4198, 0.0087, 0.3953], ["O", 0.7061, 0.8207, 0.3732], ["O", 0.7477, 0.236, 0.4312], ["O", 0.8091, 0.3358, 0.7064], ["Al", 0.6051, 0.9422, 0.6425], ["Be", 0.083, 0.8989, 0.3181], ["Be", 0.7712, 0.014, 0.757], ["Be", 0.2955, 0.8381, 0.8786], ["O", 0.6541, 0.4326, 0.681], ["O", 0.9196, 0.81, 0.3287], ["O", 0.3147, 0.993, 0.657], ["O", 0.6368, 0.549, 0.3344], ["O", 0.169, 0.7816, 0.5856], ["O", 0.8016, 0.0409, 0.4572], ["Be", 0.5844, 0.2634, 0.7943], ["O", 0.886, 0.0483, 0.3335], ["Al", 0.8256, 0.6371, 0.3536], ["Be", 0.1414, 0.2137, 0.5732], ["O", 0.8481, 0.9126, 0.7495], ["O", 0.6496, 0.8233, 0.2732], ["Al", 0.6316, 0.2508, 0.6783], ["Al", 0.0669, 0.624, 0.6234], ["O", 0.0335, 0.02, 0.8532], ["Al", 0.8326, 0.1452, 0.391], ["O", 0.632, 0.4197, 0.798], ["Al", 0.174, 0.4068, 0.6525], ["Al", 0.3596, 0.6507, 0.6205], ["Be", 0.8554, 0.551, 0.4738], ["O", 0.1309, 0.0059, 0.265], ["O", 0.1793, 0.6986, 0.8975], ["O", 0.8026, 0.732, 0.8392], ["O", 0.6497, 0.018, 0.3603], ["O", 0.8925, 0.2751, 0.3274], ["Be", 0.9455, 0.2067, 0.5678], ["O", 0.4153, 0.82, 0.6399], ["Be", 0.3577, 0.2484, 0.726], ["Be", 0.2878, 0.1387, 0.5168], ["O", 0.7461, 0.5063, 0.521], ["Be", 0.3261, 0.5869, 0.3477], ["Al", 0.4351, 0.8139, 0.7827], ["Be", 0.5368, 0.197, 0.5495], ["Al", 0.8134, 0.2221, 0.8505], ["O", 0.0697, 0.8392, 0.7829], ["O", 0.8871, 0.5442, 0.6289], ["O", 0.9929, 0.1052, 0.5369], ["O", 0.5797, 0.0694, 0.6761], ["Al", 0.0434, 0.5482, 0.8673], ["O", 0.4581, 0.7162, 0.3656], ["Al", 0.1509, 0.4137, 0.4055], ["O", 0.1475, 0.6151, 0.2514], ["Be", 0.8216, 0.3662, 0.3268], ["O", 0.8371, 0.0954, 0.6856], ["Be", 0.027, 0.9798, 0.571], ["Al", 0.5764, 0.6799, 0.3257], ["O", 0.4928, 0.1938, 0.7366], ["O", 0.3565, 0.9157, 0.7573], ["O", 0.5191, 0.8633, 0.4622], ["Be", 0.2168, 0.1505, 0.2998], ["Al", 0.2446, 0.9788, 0.7843], ["O", 0.3566, 0.5209, 0.6644], ["O", 0.5721, 0.5071, 0.5876], ["Al", 0.614, 0.5524, 0.5146], ["O", 0.6116, 0.8878, 0.76], ["Be", 0.2891, 0.1504, 0.4114], ["Al", 0.2049, 0.0652, 0.6578], ["O", 0.4468, 0.8779, 0.8561], ["O", 0.0122, 0.2498, 0.4204], ["Al", 0.9346, 0.8781, 0.8074], ["O", 0.215, 0.7595, 0.4732], ["O", 0.4351, 0.6644, 0.5511], ["O", 0.346, 0.6296, 0.764], ["Al", 0.0553, 0.6887, 0.7512], ["O", 0.6618, 0.9616, 0.5653], ["Al", 0.9111, 0.2599, 0.7222], ["O", 0.6376, 0.2763, 0.5998], ["O", 0.1696, 0.5427, 0.6087], ["O", 0.4447, 0.2849, 0.4039], ["Al", 0.3979, 0.9375, 0.4682], ["Be", 0.4239, 0.5413, 0.7335], ["Al", 0.7073, 0.0897, 0.5065], ["Al", 0.8651, 0.953, 0.6751], ["O", 0.3777, 0.2912, 0.2934], ["Be", 0.7217, 0.9434, 0.3231], ["H", 0.0664, 0.9938, 0.2349], ["H", 0.362, 0.5683, 0.251], ["H", 0.6242, 0.831, 0.2343], ["H", 0.1557, 0.6787, 0.2213], ["H", 0.7451, 0.9893, 0.8984], ["H", 0.0605, 0.1135, 0.8411], ["H", 0.2062, 0.9872, 0.8815], ["H", 0.9007, 0.6447, 0.8946]]}, "structure_after_r2scan": {"lattice_angstrom": [[11.0, 0.0, 0.0], [-5.5, 9.526, 0.0], [0.0, 0.0, 23.181]], "sites_fractional": [["Mo", 0.1605, 0.5728, 0.0728], ["S", 0.8273, 0.24, 0.0063], ["S", 0.8262, 0.2392, 0.1408], ["Mo", 0.3275, 0.9058, 0.0717], ["S", 0.9931, 0.5707, 0.0056], ["S", 0.9923, 0.5726, 0.1395], ["Mo", 0.1603, 0.0727, 0.0726], ["S", 0.8263, 0.7391, 0.0048], ["S", 0.8276, 0.739, 0.1399], ["Mo", 0.3265, 0.4057, 0.0728], ["S", 0.9935, 0.0737, 0.0054], ["S", 0.9934, 0.0723, 0.1401], ["Mo", 0.4936, 0.7384, 0.0728], ["S", 0.1597, 0.4058, 0.0054], ["S", 0.1607, 0.4069, 0.1406], ["Mo", 0.493, 0.2394, 0.0724], ["S", 0.1601, 0.9063, 0.0046], ["S", 0.1605, 0.9043, 0.1389], ["Mo", 0.6603, 0.5724, 0.0726], ["S", 0.3263, 0.2394, 0.005], ["S", 0.3265, 0.2391, 0.14], ["Mo", 0.8276, 0.9057, 0.0727], ["S", 0.4933, 0.5721, 0.0051], ["S", 0.4937, 0.5719, 0.1402], ["Mo", 0.6603, 0.0731, 0.0728], ["S", 0.3277, 0.738, 0.0051], ["S", 0.3283, 0.7407, 0.1394], ["Mo", 0.8259, 0.4054, 0.0732], ["S", 0.4946, 0.0733, 0.0047], ["S", 0.4928, 0.0725, 0.1396], ["Mo", 0.9933, 0.7388, 0.0718], ["S", 0.6602, 0.4059, 0.005], ["S", 0.6589, 0.4055, 0.1403], ["Mo", 0.9936, 0.24, 0.0734], ["S", 0.6602, 0.9051, 0.0058], ["S", 0.6606, 0.906, 0.1394], ["Be", 0.1307, 0.6146, 0.4721], ["O", 0.1888, 0.1117, 0.5739], ["Al", 0.5858, 0.8263, 0.5209], ["O", 0.2765, 0.3842, 0.5618], ["Be", 0.5682, 0.0472, 0.8626], ["Be", 0.5672, 0.4893, 0.7429], ["Al", 0.15, 0.8618, 0.521], ["O", 0.1997, 0.5194, 0.4731], ["O", 0.5911, 0.645, 0.7394], ["Be", 0.2716, 0.8589, 0.6451], ["O", 0.1693, 0.5677, 0.362], ["Al", 0.5967, 0.1606, 0.3819], ["O", 0.6274, 0.2014, 0.8379], ["O", 0.1391, 0.2661, 0.2983], ["Be", 0.6548, 0.7999, 0.7304], ["Be", 0.4332, 0.0497, 0.7075], ["Al", 0.7767, 0.5985, 0.8141], ["O", 0.8552, 0.2681, 0.5336], ["Be", 0.382, 0.3913, 0.4273], ["O", 0.8449, 0.6718, 0.43], ["O", 0.144, 0.7291, 0.6886], ["O", 0.6493, 0.3062, 0.3328], ["Be", 0.8685, 0.3558, 0.4788], ["O", 0.7107, 0.0759, 0.8926], ["O", 0.5441, 0.1043, 0.5086], ["O", 0.4615, 0.5098, 0.473], ["Be", 0.9862, 0.2212, 0.3093], ["O", 0.9047, 0.553, 0.3299], ["O", 0.0914, 0.4136, 0.7229], ["O", 0.8714, 0.6158, 0.7483], ["O", 0.2174, 0.2112, 0.459], ["O", 0.3297, 0.2692, 0.6567], ["Al", 0.015, 0.1281, 0.4607], ["O", 0.3787, 0.5589, 0.2872], ["O", 0.2804, 0.0187, 0.4911], ["O", 0.9496, 0.3882, 0.8797], ["O", 0.6844, 0.8592, 0.662], ["Al", 0.5291, 0.3726, 0.3345], ["Be", 0.1832, 0.5527, 0.7627], ["O", 0.2202, 0.114, 0.7388], ["Be", 0.2944, 0.3884, 0.3081], ["O", 0.9618, 0.9661, 0.4255], ["Al", 0.8664, 0.8222, 0.4702], ["Be", 0.8831, 0.9295, 0.3645], ["O", 0.0082, 0.9815, 0.6412], ["Al", 0.0965, 0.6487, 0.3195], ["O", 0.0924, 0.6002, 0.7956], ["O", 0.8519, 0.1821, 0.7907], ["Al", 0.7102, 0.4819, 0.6035], ["Be", 0.5717, 0.8669, 0.3991], ["O", 0.8838, 0.589, 0.8728], ["O", 0.9639, 0.5186, 0.4704], ["O", 0.4357, 0.2682, 0.5382], ["O", 0.4006, 0.4107, 0.7513], ["O", 0.2186, 0.071, 0.3574], ["O", 0.2757, 0.9999, 0.8615], ["O", 0.9891, 0.8646, 0.5272], ["Be", 0.8117, 0.5052, 0.6996], ["O", 0.1652, 0.8297, 0.3338], ["O", 0.0557, 0.2738, 0.6177], ["Al", 0.332, 0.5226, 0.5139], ["Al", 0.4123, 0.3635, 0.5956], ["O", 0.307, 0.4404, 0.3793], ["Be", 0.2773, 0.9673, 0.3622], ["O", 0.6971, 0.7567, 0.5029], ["O", 0.4198, 0.0262, 0.3954], ["O", 0.7081, 0.8391, 0.3733], ["O", 0.7491, 0.255, 0.4309], ["O", 0.806, 0.3551, 0.7092], ["Al", 0.6013, 0.9586, 0.642], ["Be", 0.0861, 0.9175, 0.3158], ["Be", 0.7702, 0.0322, 0.7604], ["Be", 0.2896, 0.8603, 0.8793], ["O", 0.6513, 0.4511, 0.6822], ["O", 0.9231, 0.8297, 0.328], ["O", 0.3138, 0.0105, 0.6579], ["O", 0.6386, 0.5683, 0.3335], ["O", 0.1662, 0.7991, 0.5868], ["O", 0.8013, 0.0585, 0.4576], ["Be", 0.5812, 0.2828, 0.7953], ["O", 0.887, 0.0662, 0.3337], ["Al", 0.8285, 0.6563, 0.3528], ["Be", 0.1428, 0.2325, 0.5735], ["O", 0.8505, 0.936, 0.7512], ["O", 0.6501, 0.8411, 0.2736], ["Al", 0.6301, 0.2683, 0.6795], ["Al", 0.0638, 0.6416, 0.6244], ["O", 0.0365, 0.0409, 0.8546], ["Al", 0.8333, 0.1628, 0.3915], ["O", 0.6296, 0.4399, 0.7989], ["Al", 0.1699, 0.4255, 0.655], ["Al", 0.3556, 0.6671, 0.6205], ["Be", 0.8561, 0.5688, 0.4734], ["O", 0.1373, 0.0249, 0.2619], ["O", 0.1725, 0.7217, 0.8998], ["O", 0.8019, 0.7554, 0.8402], ["O", 0.6508, 0.0358, 0.3607], ["O", 0.8942, 0.2934, 0.3273], ["Be", 0.9467, 0.2254, 0.5687], ["O", 0.4123, 0.8366, 0.64], ["Be", 0.3535, 0.2685, 0.7256], ["Be", 0.2872, 0.1553, 0.5162], ["O", 0.7472, 0.5237, 0.5212], ["Be", 0.3265, 0.6051, 0.3476], ["Al", 0.4336, 0.8326, 0.7851], ["Be", 0.5374, 0.2146, 0.5496], ["Al", 0.8074, 0.2405, 0.8533], ["O", 0.0693, 0.8593, 0.7835], ["O", 0.8844, 0.5623, 0.6304], ["O", 0.9935, 0.124, 0.5372], ["O", 0.5796, 0.0866, 0.6768], ["Al", 0.0375, 0.5695, 0.8696], ["O", 0.4593, 0.7332, 0.3657], ["Al", 0.1518, 0.4302, 0.4062], ["O", 0.1544, 0.629, 0.2527], ["Be", 0.823, 0.384, 0.3269], ["O", 0.8427, 0.1201, 0.6875], ["Be", 0.0267, 0.9972, 0.5714], ["Al", 0.5792, 0.6991, 0.326], ["O", 0.4927, 0.2113, 0.7375], ["O", 0.3556, 0.9337, 0.7582], ["O", 0.5186, 0.8796, 0.4624], ["Be", 0.2183, 0.1693, 0.2972], ["Al", 0.2443, 0.9989, 0.7839], ["O", 0.3524, 0.5397, 0.6657], ["O", 0.5713, 0.5239, 0.5874], ["Al", 0.6152, 0.5694, 0.5146], ["O", 0.6109, 0.9062, 0.7634], ["Be", 0.2889, 0.1696, 0.4094], ["Al", 0.2046, 0.0837, 0.6575], ["O", 0.4408, 0.8967, 0.8582], ["O", 0.0133, 0.2665, 0.4204], ["Al", 0.9362, 0.9002, 0.8084], ["O", 0.2146, 0.7758, 0.4739], ["O", 0.4345, 0.6809, 0.5518], ["O", 0.3446, 0.649, 0.766], ["Al", 0.0529, 0.7074, 0.7524], ["O", 0.6602, 0.977, 0.5657], ["Al", 0.9082, 0.2796, 0.7254], ["O", 0.6352, 0.2942, 0.601], ["O", 0.1657, 0.5595, 0.6097], ["O", 0.4456, 0.3033, 0.4023], ["Al", 0.3984, 0.955, 0.4686], ["Be", 0.4215, 0.5605, 0.7346], ["Al", 0.7082, 0.1065, 0.5073], ["Al", 0.8668, 0.9764, 0.6766], ["O", 0.3789, 0.3099, 0.2922], ["Be", 0.7228, 0.9611, 0.3238], ["H", 0.0785, 0.0151, 0.2296], ["H", 0.347, 0.5834, 0.2524], ["H", 0.6407, 0.8538, 0.2329], ["H", 0.1847, 0.7048, 0.2258], ["H", 0.7344, 0.0042, 0.8999], ["H", 0.0715, 0.1362, 0.8426], ["H", 0.2014, 0.0101, 0.8797], ["H", 0.8984, 0.6724, 0.8931]]}, "definitions": "The barrier for holes is the channel's valence edge less the insulator's, and that for electrons is the insulator's conduction edge less the channel's. By our own rule, the glass's valence edge passes over one filled level for every 20 anions, which in oxides usually puts it 0.2 to 0.7 eV under the highest, and with nitrogen can put it further. Its conduction edge passes over up to as many empty levels that are spread over fewer than ten atoms.", "run_times": ["r²SCAN and HSE06 on the channel in our DFT code, 2 runs (3 to 12 atoms): 8 to 30 s each on 16 vCPUs (AMD EPYC, Intel Xeon).", "melt, quench and vibrations of the glass with PET-MAD, 6 runs (135 atoms): 2,128 to 3,064 s each on 4 vCPUs (AMD EPYC).", "r²SCAN relaxation of the glass in our DFT code, 6 runs (135 atoms): 170 to 282 s each on 16 vCPUs (AMD EPYC, Intel Xeon).", "levels of the glass in our DFT code, once with HSE06 and twice with dielectric-dependent PBE0, 6 runs (135 atoms): 142 to 281 s each on 16 vCPUs (AMD EPYC, Intel Xeon).", "melt and quench of the film with PET-MAD, 16 runs (156 atoms): 2,187 to 2,995 s each on 4 vCPUs (AMD EPYC).", "relaxation of the sheet on the film with PET-MAD and D3, 16 runs (192 atoms): 535 to 878 s each on 4 vCPUs (AMD EPYC).", "r²SCAN+rVV10 relaxation of the stack in our DFT code, 16 runs (192 atoms): 55 to 105 s each on 16 vCPUs (AMD EPYC, Intel Xeon)."]}